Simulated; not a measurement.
{"formula": "AuTeSe4", "space_group": "C2/m", "property": "orbital make-up of the electronic states", "method": {"name": "r²SCAN+rVV10, with Löwdin's projections of the states", "program": "our DFT code", "known_error": "In our tests on 61 crystals, our DFT code and VASP agreed within 0.05 eV on a centre and 1 point on a share nine times in ten, but another choice of orbitals often changes a share by 10 to 60% of itself, and typically moves a centre by 0.1 eV, or by 0.3 for an early metal's d and 0.7 for a metal's p."}, "notes": ["Our DFT code projects the states on free atoms' orbitals, made orthogonal by Löwdin's method, and our own script averages over energy, so counts and shares are approximate.", "A shell's centre is the mean energy of the middle 80% of its filled states, over all its element's atoms, and its marks are the means around their 10% and 90% points. Its count includes its share of the bonds, so a formally empty shell has one too.", "Energies are from the Fermi level, and states are counted down to −12 eV, or −17 for Te 5s, Te 5p and Se 4p. A shell may have gaps between its marks, so its centre is a mean and needn't be a level. Weight in a distant band can pull a mark far out, and the centre too.", "Densities of states are of both spins, and are converged to about 5%, except beside narrow peaks and in dips. Those at the Fermi level are averaged over about 0.1 eV, so beside a steep edge they take in its tail.", "The rest of the states lies in shells that aren't named, such as most elements' outer s, or in no orbital, as between the atoms. Most metals' empty p shells aren't projected on, so their neighbours' counts and shares take in part of that weight.", "These states are calculated without spin–orbit coupling, which would split Au 5d, Se 4p and Te 5p."], "values": {"filled_shells": {"Au 5d": {"electrons_per_atom": 9.5, "centre_eV": -4.63, "lower_mark_eV": -6.2, "upper_mark_eV": -3.0}, "Te 5s": {"electrons_per_atom": 2.0, "centre_eV": -11.44, "lower_mark_eV": -14.3, "upper_mark_eV": -5.3}, "Te 5p": {"electrons_per_atom": 3.7, "centre_eV": -3.63, "lower_mark_eV": -8.0, "upper_mark_eV": -1.1}, "Se 4p": {"electrons_per_atom": 4.2, "centre_eV": -3.99, "lower_mark_eV": -7.3, "upper_mark_eV": -1.2}}, "states_at_the_fermi_level_per_eV_per_atom": 0.41, "mean_states_per_eV_per_atom_in_ranges_from_the_fermi_level": {"−1.5 to 0 eV": 0.35, "−0.3 to 0 eV": 0.4, "0 to 0.3 eV": 0.42, "0 to 1.5 eV": 0.45}, "shares_at_the_fermi_level_percent": {"Se 4p": 67, "Au 5d": 15, "Te 5p": 9, "Te 5s": 1, "the rest": 8}, "states_at_the_fermi_level_per_eV_per_atom_of_its_element": {"Au 5d": 0.36, "Te 5s": 0.026, "Te 5p": 0.23, "Se 4p": 0.41}}, "structure": {"cell": {"a": 12.603, "b": 3.845, "c": 7.713, "beta": 124.34}, "sites": [["Au", "2a", 0, 0, 0], ["Te", "2d", 0, 0.5, 0.5], ["Se", "4i", 0.1712, 0, 0.7929], ["Se", "4i", 0.3497, 0, 0.7586]], "relaxed_in": "r²SCAN+rVV10", "starting_structure": "a calculated one from the Alexandria database"}, "ground_state": {"method": "r²SCAN+rVV10", "program": "our DFT code", "energy_above_hull_meV_per_atom": 104, "magnetic_order": "none"}, "notes_on_the_results": {"notes": ["Within 1.5 eV of the Fermi level the density of states, per eV and atom and averaged over about 0.1 eV, is highest (0.94) at the upper end of that range. Within 1.5 eV of the Fermi level it is lowest (0.16) at −0.50 eV."]}, "run_times": {"this_property": ["Our DFT code, r²SCAN+rVV10 single point with density of states (6 atoms, 10×10×10 k-mesh, 19×19×19 k-mesh for the density of states): 2.7 min on 16 vCPUs (Intel Xeon)."]}}